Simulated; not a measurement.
{"formula": "Lu3Pt4", "space_group": "R-3", "property": "orbital make-up of the electronic states", "method": {"name": "r²SCAN, with Löwdin's projections of the states", "program": "our DFT code", "known_error": "In our tests on 61 crystals, our DFT code and VASP agreed within 0.05 eV on a centre and 1 point on a share nine times in ten, but another choice of orbitals often changes a share by 10 to 60% of itself, and typically moves a centre by 0.1 eV, or by 0.3 for an early metal's d and 0.7 for a metal's p."}, "notes": ["Our DFT code projects the states on free atoms' orbitals, made orthogonal by Löwdin's method, and our own script averages over energy, so counts and shares are approximate.", "A shell's centre is the mean energy of the middle 80% of its filled states, over all its element's atoms, and its marks are the means around their 10% and 90% points. Its count includes its share of the bonds, so a formally empty shell has one too.", "Energies are from the Fermi level, and states are counted down to −12 eV, or −17 for Lu 5d. A shell may have gaps between its marks, so its centre is a mean and needn't be a level. Weight in a distant band can pull a mark far out, and the centre too.", "Densities of states are of both spins, and are converged to about 5%, except beside narrow peaks and in dips. Those at the Fermi level are averaged over about 0.1 eV, so beside a steep edge they take in its tail.", "The rest of the states lies in shells that aren't named, such as most elements' outer s, or in no orbital, as between the atoms. Most metals' empty p shells aren't projected on, so their neighbours' counts and shares take in part of that weight.", "The d shell of Lu is wide enough to take in part of the neighbours' states, so its weight in the filled states and at the Fermi level can be too high.", "r²SCAN puts Lu's filled 4f levels too high, so their centre is too shallow.", "These states are calculated without spin–orbit coupling, which would split Lu 4f and Pt 5d."], "structure": {"cell": {"a": 12.877, "c": 5.644}, "sites": [["Lu", "18f", 0.0422, 0.2111, 0.2357], ["Pt", "3a", 0, 0, 0], ["Pt", "3b", 0, 0, 0.5], ["Pt", "18f", 0.0518, 0.2696, 0.719]], "relaxed_in": "r²SCAN", "starting_structure": "a calculated one from the Materials Project"}, "values": {"filled_shells": {"Lu 5d": {"electrons_per_atom": 2.1, "centre_eV": -3.36, "lower_mark_eV": -5.4, "upper_mark_eV": -0.7}, "Lu 4f": {"electrons_per_atom": 14.0, "centre_eV": -4.76, "lower_mark_eV": -4.9, "upper_mark_eV": -4.6}, "Pt 5d": {"electrons_per_atom": 9.0, "centre_eV": -3.37, "lower_mark_eV": -5.0, "upper_mark_eV": -1.8}}, "states_at_the_fermi_level_per_eV_per_atom": 0.33, "mean_states_per_eV_per_atom_in_ranges_from_the_fermi_level": {"−1.5 to 0 eV": 0.39, "−0.3 to 0 eV": 0.32, "0 to 0.3 eV": 0.34, "0 to 1.5 eV": 0.46}, "shares_at_the_fermi_level_percent": {"Lu 5d": 45, "Pt 5d": 21, "the rest": 34}, "states_at_the_fermi_level_per_eV_per_atom_of_its_element": {"Lu 5d": 0.34, "Lu 4f": 0.002, "Pt 5d": 0.12}}, "ground_state": {"method": "r²SCAN", "program": "our DFT code", "energy_above_hull_meV_per_atom": 0, "magnetic_order": "none"}, "notes_on_the_results": {"notes": ["Within 1.5 eV of the Fermi level the density of states, per eV and atom and averaged over about 0.1 eV, is highest (0.84) at the lower end of that range. Within 1.5 eV of the Fermi level it is lowest (0.25) at −0.70 eV."]}, "run_times": {"this_property": ["Our DFT code, r²SCAN single point with density of states (14 atoms, 7×7×7 k-mesh, 13×13×13 k-mesh for the density of states): 1.9 min on 16 vCPUs (AMD EPYC)."]}}